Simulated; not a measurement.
{"formula": "KHgPaCl6", "space_group": "P-31c", "property": "electric field gradients and quadrupole couplings", "method": {"name": "r²SCAN+rVV10", "program": "dft", "known_error": "These runs use's own PAW data, which differ from the ground state's."}, "notes": ["The gradients are for atoms at rest. Vzz is the tensor's principal value of largest size. A coupling is the size of eQVzz/h, for the isotope's tabulated quadrupole moment Q (Stone, IAEA, INDC(NDS)-0833, 2021).", "Spin–orbit coupling is left out, which can move the gradients at and beside Hg and Pa. In our tests it moved some heavy elements' by next to nothing, and Bi's in Bi₂Se₃ by over half.", "We haven't compared a gradient at Hg with measurement, so the known error doesn't cover it.", "The remaining notes are on the crystal's structure and ground state.", "Few compounds of Pa have been made, so a missing competing phase is likelier than usual.", "Where empty 5f levels set the gap, that in r²SCAN+rVV10 can be far narrower than a hybrid functional's, and we haven't tested it against measurement.", "With spin–orbit coupling a gap in r²SCAN+rVV10 is usually too narrow, so it needn't be nearer the real one than the gap without."], "caution": "The crystal's structure or ground state is in some doubt; see the notes after the results.", "values": {"sites": {"K": {"Vzz_1e21_V_per_m2": 0.79, "asymmetry": 0.0, "isotope": "39K", "quadrupole_coupling_size_MHz": 1.15, "highest_NQR_line_MHz": 0.573}, "Hg": {"Vzz_1e21_V_per_m2": 1.82, "asymmetry": 0.0, "Vzz_axis": "along c", "isotope": "201Hg", "quadrupole_coupling_size_MHz": 17.0, "highest_NQR_line_MHz": 8.5}, "Pa": {"Vzz_1e21_V_per_m2": 4.02, "asymmetry": 0.0}, "Cl": {"Vzz_1e21_V_per_m2": 3.74, "asymmetry": 0.22, "isotope": "35Cl", "quadrupole_coupling_size_MHz": 7.38, "highest_NQR_line_MHz": 3.72}}}, "structure": {"cell": {"a": 7.88, "c": 11.934}, "sites": [["K", "2c", "1/3", "2/3", 0.25], ["Hg", "2b", 0, 0, 0], ["Pa", "2d", "2/3", "1/3", 0.25], ["Cl", "12i", 0.0591, 0.4098, 0.6271]], "relaxed_in": "r²SCAN+rVV10", "starting_structure": "a calculated one from the Alexandria database"}, "ground_state": {"method": "r²SCAN+rVV10", "program": "dft", "energy_above_hull_meV_per_atom": 83, "magnetic_order": "none"}, "notes_on_the_results": {"notes": ["The remaining notes are on the crystal's structure and ground state.", "The crystal's relaxation moved far from the starting structure.", "The crystal's strongest bonds, judged by their lengths, formed layers before its relaxation, and now form a three-dimensional network."]}, "run_times": {"this_property": ["r²SCAN+rVV10 single point with electric field gradients (18 atoms, 81 k-points): 50 s on 4 vCPUs (Intel Xeon)."]}}